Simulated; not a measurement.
{"step": "Ru(cyclo[CH2CHCHCHCHCH])* → Ru* + cyclo[CH2CHCHCHCHCH]*", "face": "Ru(10-15)", "about": "Part of a network of reactions for the thermal atomic layer deposition of Ru on itself. The slab was cut from the crystal at rev-vdW-DF2's lattice (a = 2.711, c = 4.276 Å), and is 7.2 Å thick, with its lowest 50% of atoms held. It has narrow (0001) terraces, between steps of both close-packed sorts. In rev-vdW-DF2's tests of this slab with Cl, CO and an adatom, a finer k-mesh than the energies' moved an energy of adsorption by up to 0.01 eV (0.6%), a wider cell (where the site was the same) by 0.01 eV (0.6%), and more held layers by 0.13 eV (7.0%), where the percentages are of those energies' mean size.", "method": "Plane-wave PAW DFT in our DFT code. rev-vdW-DF2 made the structures and vibrations, from starts that learned potentials proposed, and r²SCAN+rVV10, optB88-vdW and RPBE are single points on those structures. optB88-vdW is close kin to rev-vdW-DF2, so their agreement shows little, and RPBE has no dispersion, so it binds large fragments too weakly. A star marks what is adsorbed. Each fragment is alone in its cell on a clean face, where a film that grows is crowded and rough. Energies are electronic, with no zero-point energy unless they say so. The slab is Ru80, with its lowest 40 atoms held, in a cell of 1.35 nm² by 25 Å, with a dipole correction. Its k-mesh is 2×2 shifted for structures and 3×3 for energies, which are extrapolated from a Gaussian smearing of 0.2 eV. Each energy had a search for lower electronic states. rev-vdW-DF2's also tested for a magnet, and the other methods have spin only where it found one. Wavenumbers are with the slab held still, so by the reduced mass the stretch of a bond to one of its atoms is too low, by up to about half where that atom is much the lighter. Reactants and products are each at their lowest found, and apart, from runs that aren't among those timed here. Atoms count as bonded within 1.22 times the sum of their covalent radii plus 0.1 Å, and hollows of different stacking aren't told apart.", "search": "The learned potential PET-MAD began 64 scans, and refined the lowest, which it also tried at 24 other places. Another learned potential climbed from 32 copies of the lowest tops. DFT tried 1 of the lowest paths, and a lower one may exist. Moves between sites and conformers are taken to be faster than the step. One calculator jumped between all these structures, which is the likely cause of any warning on its trajectory's energy.", "known_errors": ["Against 15 barriers of small molecules on Ru, Rh, Ir and NiAl, derived from measurements (three are those of functionals that match molecular beams, one of them RPBE), the mean absolute error was 0.41 eV (46% of the mean size) in rev-vdW-DF2, 0.50 (55%) in r²SCAN+rVV10, 0.35 (39%) in optB88-vdW and 0.16 (18%) in RPBE. On average rev-vdW-DF2 put the 7 from the gas 0.56 eV (77%) too low, the 5 splittings on the surface 0.29 eV (31%) too low and the 3 recombinations 0.28 eV (22%) too high. In rev-vdW-DF2, 29 differences between them of over 0.2 eV (0.87 on average) were 58% off, and 86% had the right sign. So rev-vdW-DF2 missed our pass mark (0.2 eV and 25%, with differences under 50% off and 85% right in sign). RPBE met it. Trends between faces are barely tested. No measured case had a halogen, a precursor or a large ligand, or was on Mo or a silicide.", "In all 26 whole reactions that were checked against tabulated enthalpies (of metal halides, carbonyls and RuO₄), all four methods put the way from the gaseous precursor to the film too far uphill, by a mean 1.6 to 1.9 eV a molecule (47% to 57% of the mean size). Their spread doesn't show this error, and how it's shared among the steps is unknown.", "A random 162 steps were searched again on PET-MAD alone, about three times as hard and from another seed. In rev-vdW-DF2 its top was over 0.1 eV lower (about 14% of a typical barrier) in 24, and that much higher in 11. Only 10 of the lower ones were converged saddles that lead to the products, and those were at most 0.5 eV lower.", "As a test of the program alone, VASP made r²SCAN+rVV10 single points on the same structures for 1099 steps of smaller fragments without spin. Its barriers differed from our DFT code's by a mean 0.004 eV (0.6% of their mean size), and by at most 0.03."], "outcome": "The top is a saddle that was converged on DFT's forces, with a negative curvature along its mode. DFT relaxations from its two sides gave the structures before and after it. Those could stop at 0.05 eV/Å, so either may be a shelf and no true minimum. It's the highest point of a path of several stages, not all of which DFT followed.", "top_above_the_reactants_eV": {"rev-vdW-DF2": 1.11, "r²SCAN+rVV10": 1.23, "optB88-vdW": 1.13, "RPBE": 1.47, "range": "0.36 eV, 29% of their mean size (0.12 eV without RPBE)"}, "reaction_energy_eV": {"rev-vdW-DF2": 0.04, "r²SCAN+rVV10": 0.03, "optB88-vdW": 0.03, "RPBE": 0.06, "range": "0.03 eV, of values near zero (0.01 eV without RPBE)", "signs": "too near zero to tell"}, "rates": {"about": "By transition-state theory, at kT/h over the highest in free energy of the top and the two sides, with no tunnelling, diffusion or count of equivalent paths. Where two fragments meet, a constant is per site, and is to be multiplied by both coverages. The adsorbate's atoms vibrate harmonically on a rigid slab, with imaginary modes and those under 50 cm⁻¹ raised to that, which understates the entropy of what is loosely bound.", "°C": [200, 300, 400], "forward": {"rev-vdW-DF2_zero_point_change_to_the_top_eV": -0.08, "rev-vdW-DF2_prefactor_over_the_top_at_300_°C_per_s": "2.7e+12", "log10_rate_constant_per_s": {"rev-vdW-DF2": [1.4, 3.4, 4.7], "r²SCAN+rVV10": [0.2, 2.4, 3.9], "optB88-vdW": [1.3, 3.3, 4.6], "RPBE": [-2.4, 0.2, 2.1], "range": [3.8, 3.2, 2.6], "range_without_RPBE": [1.2, 1.0, 0.8]}}, "backward": {"rev-vdW-DF2_zero_point_change_to_the_top_eV": -0.09, "rev-vdW-DF2_prefactor_over_the_top_at_300_°C_per_s": "8.9e+11", "log10_rate_constant_per_s": {"rev-vdW-DF2": [1.4, 3.3, 4.6], "r²SCAN+rVV10": [0.1, 2.1, 3.6], "optB88-vdW": [1.2, 3.1, 4.4], "RPBE": [-2.1, 0.3, 2.1], "range": [3.5, 3.0, 2.5], "range_without_RPBE": [1.3, 1.2, 1.0]}}}, "in_rev-vdW-DF2": {"apart": {"Ru(cyclo[CH2CHCHCHCHCH])*": "Ru to 5 Ru; C to 1 Ru (×4)", "Ru*": "Ru to 5 Ru", "cyclo[CH2CHCHCHCHCH]*": "C to 1 Ru (×4)"}, "along_the_path": {"before": {"eV_against_the_top_on_the_structures_mesh": -1.08, "parting_Ru1–C11_Å": 2.09, "bonded": "Ru to 5 Ru; C to 1 Ru (×4)"}, "top": {"eV_against_the_top_on_the_structures_mesh": 0.0, "parting_Ru1–C11_Å": 3.0, "bonded": "Ru to 5 Ru; C to 1 Ru (×5)"}, "after": {"eV_against_the_top_on_the_structures_mesh": -0.36, "parting_Ru1–C11_Å": 3.46, "bonded": "Ru to 5 Ru; C to 1 Ru (×5); H to 1 Ru"}}, "at_the_top": {"bonds_to_the_slab_Å": {"Ru1–Ru(s)": [2.49, 2.49, 2.52, 2.58, 2.65], "C2–Ru(s)": [2.37], "C4–Ru(s)": [2.26], "C6–Ru(s)": [2.23], "C11–Ru(s)": [2.13], "C13–Ru(s)": [2.25]}, "own_bonds_Å": {"C2–C4": 1.42, "C4–C6": 1.47, "C6–C8": 1.53, "C8–C11": 1.53, "C2–C13": 1.45, "C11–C13": 1.49}, "bader_charge_e": -0.54, "bader_charges_e": {"Ru1": -0.01, "C2": -0.1, "C4": -0.12, "C6": -0.13, "C8": 0.05, "C11": -0.16, "C13": -0.14}, "work_function_eV": {"clean": 4.87, "with_it": 4.39}, "d_band_centre_of_the_bonded_atoms_when_clean_eV": -1.47, "largest_move_of_a_slab_atom_Å": 0.21, "wavenumbers_cm-1": "21i 88 107 126 139 191 246 280 334 385 434 504 521 551 703 746 758 807 847 877 889 894 957 995 1031 1051 1090 1125 1186 1264 1297 1310 1341 1391 1405 2791 2834 2836 2914 2936 2963 3052", "structure_Å": "Ru1 0.00 0.00 0.55; C2 4.38 -0.04 1.47; H3 4.97 -0.94 1.68; C4 5.07 1.17 1.19; H5 6.17 1.12 1.23; C6 4.45 2.50 1.31; H7 5.18 3.28 1.57; C8 3.24 2.47 2.25; H9 3.61 2.39 3.30; H10 2.68 3.43 2.20; C11 2.32 1.29 1.94; H12 1.42 1.29 2.58; C13 2.97 -0.04 1.83; H14 2.64 -0.83 2.52; Ru(s) 0.21 -1.44 -1.47; Ru(s) -0.14 1.39 -1.51; Ru(s) -2.19 -0.27 -0.66; Ru(s) 2.35 -1.08 -0.07; Ru(s) 1.95 1.55 -0.15; Ru(s) 4.42 0.44 -0.85; Ru(s) 4.09 3.11 -0.80"}}, "doubts": ["Some of these results are doubtful; see the notes after them."], "notes_on_the_results": {"doubts": ["Ru(cyclo[CH2CHCHCHCHCH])* has a ring that lies on the slab, and holds its Ru by only one carbon, so it's well on the way to splitting."]}, "run_times": ["a search for a fragment's poses with the learned potential PET-MAD (94 atoms): 764 s on 16 vCPUs (Intel Xeon).", "a search for a step's saddles with the learned potential PET-MAD (94 atoms): 3,860 s on 16 vCPUs (AMD EPYC).", "rev-vdW-DF2 search for a saddle and its ends in our DFT code, with the learned potential PET-MAD choosing the steps (94 atoms): 1,748 s on 16 vCPUs (Intel Xeon).", "rev-vdW-DF2 relaxation of a slab in our DFT code (80 atoms): 45 s on 16 vCPUs (AMD EPYC).", "rev-vdW-DF2 single point on a slab in our DFT code, with a search for lower electronic states, 3 runs (80 to 94 atoms): 31 to 721 s each on 16 vCPUs (AMD EPYC).", "r²SCAN+rVV10 single point on a slab in our DFT code, with a search for lower electronic states, 2 runs (80 to 94 atoms): 170 to 533 s each on 16 vCPUs (AMD EPYC).", "optB88-vdW single point on a slab in our DFT code, with a search for lower electronic states, 2 runs (80 to 94 atoms): 45 to 74 s each on 16 vCPUs (AMD EPYC).", "RPBE single point on a slab in our DFT code, with a search for lower electronic states, 2 runs (80 to 94 atoms): 39 to 186 s each on 16 vCPUs (AMD EPYC, Intel Xeon).", "searches for saddles and their ends with a learned potential, and not DFT (94 atoms): 26 s on one shared H100.", "rev-vdW-DF2 force constants of an adsorbate by finite differences in our DFT code, 3 runs (94 atoms): 632 to 1,992 s each on 16 vCPUs (AMD EPYC, Intel Xeon)."]}